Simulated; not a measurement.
{"formula": "TlEuS2", "space_group": "R-3m", "property": "magnetic ordering temperature, exchange couplings and magnons", "method": {"name": "r²SCAN+U (U = 5.4 eV on Eu) linear response, with a classical Monte Carlo", "program": "The DFT code and UppASD 6.0.2", "known_error": "Our tests had too few crystals with such spins to give its error."}, "notes": ["These values belong to the calculated collinear order, which may well not be the real one, and another order would have others.", "The spins are turned slightly, with all the electrons free to relax, and the energy is mapped on E = −Σ J e·e over pairs of unit vectors, so a positive J favours parallel spins.", "The response is on a k-mesh of 432 points, with 92 empty bands and a smearing of 0.1 eV.", "The Curie–Weiss temperature is much rougher than an ordering temperature, and can have the wrong sign where couplings compete.", "The values leave out spin–orbit coupling.", "The remaining notes are on the crystal's structure and ground state.", "r²SCAN can make the volume of a compound of divalent Eu 5% too small. It also binds trivalent Eu too weakly, by about 0.6 eV for each Eu atom beyond its usual error, in our test against measurement."], "caution": "Some of these results are doubtful; see the notes after them.", "values": {"neel_temperature_K": null}, "structure": {"cell": {"a": 4.145, "c": 21.399}, "sites": [["Tl", "3a", 0, 0, 0], ["Eu", "3b", 0, 0, 0.5], ["S", "6c", 0, 0, 0.2362]], "relaxed_in": "r²SCAN+rVV10", "starting_structure": "a calculated one from the Materials Project"}, "ground_state": {"method": "r²SCAN+rVV10", "program": "dft", "energy_above_hull_meV_per_atom": 34, "magnetic_order": "antiferromagnetic"}, "notes_on_the_results": {"notes": ["None of the figures below is given as a value, since its Eu has the moment of the trivalent ion, whose real orbital moment cancels its spin, so that the real crystal may lack the model's spins on Eu.", "In this calculation it is a metal. Its spins are Eu 6.14 μB, with what they induce around them.", "The chief couplings in meV, each with the first atom's number of such neighbours and how their spins lie: Eu–Eu −1.77 (6 at 4.15 Å, parallel), +1.17 (6 at 7.18 Å, parallel), +0.21 (6 at 7.52 Å, opposed), −0.30 (6 at 8.29 Å, parallel), −0.27 (6 at 8.59 Å, opposed), +0.21 (12 at 9.54 Å, opposed). They are chosen by strength, number and nearness, and the strongest left out is Eu–Eu −0.63 (6 at 11.94 Å, opposed).", "All of one atom's couplings add up to: Eu −6.34 meV. In such a sum each counts as positive where it favours this order. The model fades them out between 7 and 14 Å, and each sum is of the faded ones, though the chief couplings are given whole. In the model, parallel spins lie 0.86 meV per spin below this order, with the structure held.", "Cooled in UppASD, the model ends in a spiral or canted state, 9.8 meV per spin below this order. In that state the Eu–Eu pairs at 4.15 Å that are parallel in this order have a mean cosine of −0.50, and the Eu–Eu pairs at 8.29 Å that are parallel in this order have a mean cosine of −0.50.", "In a classical Monte Carlo (UppASD) the cooled state orders at 36 K, against 52 K in mean field. That state isn't the collinear order that was calculated. Couplings from small turns may not hold so far from the calculated order, so they suggest only that turning some spins would lower it. In two directions or three the order has next to no stiffness against a slow twist, since its couplings are weak there, or cancel. The Monte Carlo's figure then rests on what little holds the order together, and on the shape of the sample that was simulated, so it isn't given as a value. Whether and where the real crystal orders would also depend on quantum fluctuations and on the anisotropy, which is left out. The Curie–Weiss temperature is −18 K.", "The remaining notes are on the crystal's structure and ground state.", "Its Eu has a moment of about 6 μB, which marks it as trivalent, or nearly so. The real trivalent ion has no moment in its ground state, since its orbital moment, which is left out here, cancels its spin. r²SCAN+rVV10 also puts its one empty majority-spin 4f level at or just above the Fermi level, which closes any real gap or makes it far too narrow.", "r²SCAN puts europium's filled 4f states too high, which often closes a gap. In that functional the crystal's electrons nearly fill whole bands, so the real one may well be a semiconductor.", "r²SCAN+rVV10 can choose the wrong magnetic order in a metal."]}, "run_times": {"this_property": ["r²SCAN+U single point (8 atoms, 100 k-points, spin-polarised, light settings): 10 s on 4 vCPUs (AMD EPYC).", "r²SCAN+U single point with exchange couplings (8 atoms, 432 k-points, spin-polarised): 7.2 min on 16 vCPUs (AMD EPYC).", "UppASD, classical Heisenberg Monte Carlo temperature scan with the model's ground state (2 spins and 96 couplings per cell, supercells of some thousands of spins): 30 s on 16 vCPUs (Intel Xeon).", "Together these used 2.1 vCPU-hours."]}}